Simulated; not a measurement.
{"formula": "(O2)BiF6", "space_group": "P-1", "property": "band gap", "method": {"name": "HSE06, without phonons or spin–orbit coupling, but for the values that name the coupling", "program": "dft"}, "notes": ["That is with the moments along c, and is only an estimate, since a magnet's band edges may be other states in the two methods.", "Coordinates of k are in the reciprocal axes of the conventional cell.", "The remaining notes are on the crystal's structure and ground state.", "r²SCAN+rVV10 can choose the wrong magnetic order, or give one to a crystal that really has none."], "caution": "The crystal's structure or ground state is in some doubt; see the notes after the results.", "structure": {"cell": {"a": 5.064, "b": 6.444, "c": 7.522, "alpha": 88.91, "beta": 95.77, "gamma": 83.37}, "sites": [["Bi", "2i", 0.3233, 0.277, 0.1983], ["O", "2i", 0.0395, 0.2036, 0.6019], ["O", "2i", 0.2576, 0.174, 0.658], ["F", "2i", 0.0099, 0.3883, 0.3317], ["F", "2i", 0.1109, 0.2958, 0.9616], ["F", "2i", 0.214, -0.007, 0.25], ["F", "2i", 0.4352, 0.5597, 0.1746], ["F", "2i", 0.3419, 0.8746, 0.8786], ["F", "2i", 0.4834, 0.7493, 0.5484]], "relaxed_in": "r²SCAN+rVV10", "starting_structure": "a calculated one from the Alexandria database"}, "values": {"band_gap_eV": 2.96, "gap_type": "direct", "valence_top_at": "zone-boundary point k = (0.5, 0.5, 0)", "conduction_bottom_at": "zone-boundary point k = (0.5, 0.5, 0)", "least_direct_gap_eV": 2.96, "band_gap_with_spin_orbit_eV": 2.96, "sizes_of_the_largest_moments_within_atomic_spheres_μB": {"O": 0.28}}, "ground_state": {"method": "r²SCAN+rVV10", "program": "dft", "energy_above_hull_meV_per_atom": 0, "band_gap_eV": 1.26, "band_gap_with_spin_orbit_eV": 1.26, "magnetic_order": "antiferromagnetic", "kind_of_order_is_decided_in_this_method": false}, "notes_on_the_results": {"notes": ["Spin–orbit coupling doesn't change the gap in r²SCAN+rVV10 on this structure, and so is taken not to change HSE06's.", "The remaining notes are on the crystal's structure and ground state.", "The crystal's relaxation moved far from the starting structure.", "Started from a learned potential's guess instead, DFT relaxes the crystal into another form, with space group P-1 and 14.21 Å³ per atom, which is 4 meV per atom lower."]}, "run_times": {"this_property": ["HSE06 single point with band energies (18 atoms, 36 k-points, bands at 6 k-points, spin-polarised): 4.2 min on 16 vCPUs (AMD EPYC)."]}}